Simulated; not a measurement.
{"formula": "Y2Co4Si3P", "space_group": "P4mm", "property": "magnetic moments under pressure", "method": {"name": "r²SCAN, from cells of slightly less and more volume with the shape and atoms relaxed, at 0 K", "program": "dft", "known_error": "In our tests of r²SCAN on three strongly magnetic metals, the net moment's fall with pressure was within 12% of the measured one in two of them, but three times too small in YFe₂, and in 29 crystals whose d ln m/d ln V was 1 or more, another meta-GGA found no magnetic order in half, and typically differed by a factor of two in the rest."}, "notes": ["The remaining notes are on the crystal's structure and ground state.", "r²SCAN puts the magnetic metals Cr, Fe and Co too low in energy beside many of their compounds, so one that has been made can seem unstable, most of all where that element is among its competing phases.", "r²SCAN can give a metal moments that are too large, or that the real one lacks, and can choose the wrong order."], "caution": "Some of these results are doubtful; see the notes after them.", "values": {"log_moment_slope_with_log_volume": 3.32, "hydrostatic_bulk_modulus_GPa": 154}, "structure": {"cell": {"a": 3.864, "c": 9.558}, "sites": [["Y", "1a", 0, 0, 0], ["Y", "1b", 0.5, 0.5, 0.494], ["Co", "2c", 0.5, 0, 0.2405], ["Co", "2c", 0.5, 0, 0.749], ["Si", "1a", 0, 0, 0.3641], ["Si", "1a", 0, 0, 0.6258], ["Si", "1b", 0.5, 0.5, 0.869], ["P", "1b", 0.5, 0.5, 0.1269]], "relaxed_in": "r²SCAN", "starting_structure": "a calculated one, made by putting other elements into a structure from the Materials Project or the Crystallography Open Database and relaxing it with the learned potential PET-OMat"}, "ground_state": {"method": "r²SCAN", "program": "dft", "energy_above_hull_meV_per_atom": 9, "magnetic_order": "ferromagnetic", "kind_of_order_is_decided_in_this_method": false}, "notes_on_the_results": {"notes": ["With 2% less and more volume (steps of 0.02 in ln V), and the shape and atoms relaxed, in the same magnetic order, the pressure changes by +3.22 and −2.93 GPa, which is a bulk modulus of 154 GPa. Each 1% of volume changes a by 0.34% and c by 0.32%.", "The integral of the spin density's size, which is 0.19 μB per atom, changes by −6.30% when squeezed and by +6.96% when stretched, so d ln m/d ln V is 3.32. The net moment changes by −0.089 and +0.094 μB per formula unit.", "Its elastic constants didn't settle whether the structure is mechanically stable, and these results are for it with its symmetry kept.", "The remaining notes are on the crystal's structure and ground state.", "The magnetic order is undecided, since the lowest states are too close to rank with confidence."]}, "run_times": {"this_property": ["r²SCAN relaxation in a fixed cell, 5 runs (10 atoms, 600 k-points, spin-polarised): from 32 s (3 steps) to 43 s (4 steps) on 16 vCPUs (AMD EPYC), summing to 3.0 min."]}}